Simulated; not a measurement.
{"formula": "Mn3GeC", "space_group": "I4/mcm", "property": "surface energy and work function", "of": {"face": "(0 0 1)", "terminations": ["MnGe, with Mn2C at 2.09 Å beneath it as cut", "Mn2C, with MnGe at 2.09 Å beneath it as cut"]}, "method": {"name": "r²SCAN on a slab", "program": "dft", "known_error": "In our r²SCAN tests on four faces of Fe and Ni, work functions were 0.25 to 1.0 eV too low, and Fe's mean surface energy matched measurement; other magnets' are untested."}, "notes": ["The slab was started in the crystal's magnetic order, and no other was tried at the face.", "The surface stress is rough: in our test on one face of a metal, it went from 0.8 to 1.9 N/m with the mesh and the thickness.", "The moments are sizes, for each element's outermost atoms, however deep those lie. Each is within a sphere whose radius is about 0.4 of its atom's shortest bond, so a change in that bond at the face changes the value by that alone.", "The cut breaks 28.7 Mn–Mn (2.86 Å), 14.4 Mn–Ge (2.45 Å) and 7.2 Mn–C (2.09 Å) bonds per nm², for the two new faces together.", "The slab's two sides differ, so its energy and stress are their means, and any pair of numbers is in the order of the terminations.", "The slab is bare and stoichiometric. A learned potential (PET-OMat) chose its cut and starting positions, from which r²SCAN relaxed it, with its middle held. A reconstruction may have been missed, and no other thickness was tried.", "The remaining notes are on the crystal's structure and ground state.", "A real form can lie above another if it is made at high pressure or temperature. DFT can also misrank two forms, as r²SCAN puts rutile above anatase, and hcp Co above bcc.", "r²SCAN can give a metal moments that are too large, or that the real one lacks, and can choose the wrong order."], "structure": {"cell": {"a": 5.28, "c": 8.343}, "sites": [["Mn", "4a", 0, 0, 0.25], ["Mn", "8h", 0.1727, 0.6727, 0], ["Ge", "4b", 0, 0.5, 0.25], ["C", "4c", 0, 0, 0]], "relaxed_in": "r²SCAN", "starting_structure": "a measured one from the Crystallography Open Database", "slab": {"atoms": 30, "thickness_A": 12.5, "surface_cell": {"a": 5.28, "b": 5.28, "gamma": 90.0}}}, "values": {"mean_surface_energy_J_per_m2": 1.57, "work_function_eV": [4.4, 4.34], "mean_tensile_surface_stress_averaged_over_directions_N_per_m": 0.1, "outer_atoms_move_out_from_slab_middle_A": [{"Mn": 0.07, "Ge": 0.13}, {"C": 0.11, "Mn": 0.04}], "moment_within_spheres_of_topmost_atoms_μB": [{"Mn": 3.55}, {"Mn": 2.66}], "their_moment_within_spheres_in_the_crystal_μB": [{"Mn": 3.0}, {"Mn": 2.0}]}, "ground_state": {"method": "r²SCAN", "program": "dft", "energy_above_hull_meV_per_atom": 37, "magnetic_order": "ferrimagnetic"}, "notes_on_the_results": {"notes": ["The remaining notes are on the crystal's structure and ground state.", "The crystal lies 37 meV per atom above another structure of this formula, one built by analogy with a form of V₃GeC, in space group Cmcm."]}, "run_times": {"this_property": ["The learned potential PET-OMat, first guess at the structure, which DFT may not use (10 atoms): 8 s on 4 vCPUs (AMD EPYC).", "The learned potential PET-OMat, screening and relaxations of candidate slabs, 3 runs (at most 96 atoms): from 41 s (1 face) to 3.0 min (12 faces) on 16 vCPUs (AMD EPYC), summing to 4.8 min.", "r²SCAN relaxation in a fixed cell, 4 runs (spin-polarised, cell with vacuum): from 67 s (30 atoms, 49 k-points, 8 steps) to 5.6 min (60 atoms, 28 k-points, 7 steps) on 16 vCPUs (AMD EPYC), summing to 11 min.", "r²SCAN single point, 8 runs (spin-polarised): from 40 s (10 atoms, 1,800 k-points) to 3.6 min (60 atoms, 66 k-points, cell with vacuum) on 16 vCPUs (AMD EPYC), summing to 13 min.", "Together these used 7.8 vCPU-hours.", "These runs were for 4 cuts of its faces together."]}}